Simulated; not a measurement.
{"material": "ScAg on InAlAs₂(110)", "family": "metallic compounds on III–V and II–VI semiconductors", "design": {"semiconductor": "InAlAs2", "face": "(110)", "contact": "ScAg"}, "name": "ScAg on InAlAs₂(110)", "semiconductor": "InAlAs2", "semiconductor_face": "(110)", "contact": "ScAg", "contact_structure": "relaxed from COD 1509537", "contact_space_group": "Pm-3m", "spin": "none, so any magnetic order is left out", "terminating_element": null, "segregated_element": null, "method": "Periodic cells of alternating semiconductor and contact, each with two interfaces and its own orientation of the contact, which takes the strain. The learned potential PET-MAD chose each cell's endings and arrangement. Our DFT code then relaxed all but the semiconductor's middle in r²SCAN (PAW, 480 eV). A barrier joins r²SCAN's Fermi level to the bulk's HSE06 band edges through the electrostatic potential in that middle, with spin–orbit coupling in the valence edge. It and the interface energy are means of the cell's two interfaces. The interface energy is against the bulk semiconductor and the strained contact, whose strain energy is the learned potential's, at the chemical potentials given, which are in the middle of any range that is left free, and against the pure element for any added atoms. That with no reservoir has each cell at the potentials that favour it least, of those that the two crystals allow with the difference between the two mixed elements held as given. A relaxation has settled once its forces are under 0.12 eV/Å and the next step promises under 0.03 eV, or once they are under 0.35 eV/Å and two steps have gained under 0.03 eV.", "check_against_measurements": {"summary": "This method failed its comparison with measurements on such contacts. Against 47 published barriers of cleanly laid contacts on III–V crystals, nearly all pure metals and two on an antimony-covered face, it was 0.30 eV off (root mean square), and 0.19 eV too low on average. The difference between two contacts on one crystal was 0.22 eV off, which is worse than the 0.17 eV of predicting none, though the difference between two semiconductors under one metal did beat that. These compounds, the ordered alloys and interface energies are unchecked. So these values are this method's, and aren't known to be a real contact's.", "properties": {}}, "notes": ["arsenic's chemical potential is against its layers as r²SCAN relaxed them, which lie much further apart than in grey arsenic", "every interface is clean and at 0 K; the search lets the outer 3 to 4 Å of each crystal mix, which for a reactive metal can take up most or all of the contact, as that may be only 11 Å thick", "the search is short and can miss the lowest arrangement, and the barriers have no image lowering or band bending", "the k-mesh is shifted to leave out the zone's centre, so states at a band's very edge aren't sampled; a negative barrier means that the Fermi level lies in the band, and its size is rough", "VASP supplied the band edges' small steps from the k-mesh to the true extrema, and the spin–orbit shift", "the two mixed elements' chemical potentials differ as the energies of formation of InAs and AlAs do, or as nearly as the contact allows", "InAlAs₂ is an ordered crystal, which stands for the alloy with equal parts"], "caution": "Some of these results are doubtful; see the notes after them.", "electron_barrier_eV": 0.39, "hole_barrier_eV": 0.97, "hse06_band_gap_eV": 1.36, "interface_energy_J_per_m2": -1.13, "interface_energy_with_no_reservoir_J_per_m2": -0.73, "values_are": "means over the cells", "cells_without_a_result": 0, "barrier_standard_error_eV": 0.26, "barrier_standard_error_is": "from the difference between a cell's two interfaces", "chemical_potentials_against_the_elements_eV": {"In": -0.37, "Al": -0.85, "As": -0.37, "Sc": -0.29, "Ag": -0.29}, "cells": [{"contact_face": "(110)", "contact_strains_percent": [-0.2, -0.7], "area_angstrom2": 49.0, "formula": "Ag18Al10As26In11Sc20", "electron_barrier_eV": 0.39, "hole_barrier_eV": 0.97, "interface_energy_J_per_m2": -1.13, "rough_electron_barriers_at_the_semiconductors_upper_and_lower_faces_from_the_field_in_its_middle_eV": [0.65, 0.13], "depth_of_the_deepest_atom_whose_bonding_differs_from_the_bulks_angstrom": 4.1, "k_mesh": [4, 4, 1], "largest_force_eV_per_angstrom": 0.064, "relaxation_settled": true, "thickest_mixed_layer_angstrom": 2.9, "contact_atoms": 38, "contact_atoms_over_3.6_angstrom_from_the_semiconductors": 14, "structure_from_the_learned_potential": {"lattice_angstrom": [[0.0, 5.901, 0.0], [-8.311, 0.0, 0.0], [-2.194, -0.156, 38.945]], "species": ["Ag", "Ag", "Sc", "Sc", "Sc", "Ag", "Ag", "As", "Ag", "As", "Sc", "Sc", "Ag", "Sc", "Sc", "In", "As", "As", "As", "Al", "As", "Al", "As", "As", "In", "In", "Al", "As", "Al", "As", "As", "As", "In", "In", "Al", "As", "Al", "As", "As", "As", "In", "In", "Al", "As", "Al", "As", "As", "As", "In", "In", "Al", "Al", "As", "As", "As", "In", "In", "Sc", "Sc", "As", "Ag", "Sc", "Sc", "As", "As", "Ag", "Ag", "Sc", "Ag", "Sc", "Sc", "Ag", "Ag", "Sc", "Sc", "Sc", "Ag", "Ag", "Ag", "Sc", "Sc", "Sc", "Ag", "Ag", "Ag"], "cartesian_positions_angstrom": [[-3.952, 3.502, -14.691], [-1.013, 5.697, -14.794], [-6.662, 4.721, -14.633], [-1.096, 2.691, -14.486], [-3.822, 0.55, -14.12], [-6.578, 1.838, -14.26], [-2.145, 4.498, -12.583], [-5.903, 5.864, -12.317], [-7.784, 3.67, -12.296], [-2.629, 1.845, -12.005], [-0.162, 0.747, -11.886], [-4.839, 3.373, -11.845], [-2.817, 5.883, -10.189], [-6.108, 5.908, -9.67], [-2.04, 2.992, -9.65], [-7.131, 2.724, -9.712], [-0.26, 4.975, -9.399], [-4.359, 4.093, -9.078], [-2.064, 1.469, -7.418], [-4.044, 5.876, -7.262], [-6.214, 1.369, -7.343], [-0.047, 5.991, -7.146], [-4.156, 4.554, -5.194], [0.0, 4.554, -5.194], [-6.233, 2.951, -5.194], [-2.078, 2.951, -5.194], [-4.156, 0.0, -3.117], [-6.233, 1.348, -3.117], [0.0, 0.0, -3.117], [-2.078, 1.348, -3.117], [-4.156, 4.554, -1.039], [0.0, 4.554, -1.039], [-6.233, 2.951, -1.039], [-2.078, 2.951, -1.039], [-4.156, 0.0, 1.039], [-6.233, 1.348, 1.039], [0.0, 0.0, 1.039], [-2.078, 1.348, 1.039], [-4.156, 4.554, 3.117], [0.0, 4.554, 3.117], [-6.233, 2.951, 3.117], [-2.078, 2.951, 3.117], [-4.156, 0.0, 5.194], [-6.233, 1.348, 5.194], [0.0, 0.0, 5.194], [-2.078, 1.348, 5.194], [-8.313, 4.525, 7.22], [-4.152, 4.527, 7.225], [-2.078, 2.92, 7.327], [-6.231, 2.913, 7.333], [-4.232, 5.929, 9.217], [-8.264, 5.874, 9.256], [-6.256, 1.409, 9.495], [-2.068, 1.353, 9.556], [-4.374, 4.385, 11.117], [-7.907, 4.148, 11.277], [-2.275, 2.883, 11.982], [-2.208, 5.878, 11.992], [-5.744, 2.198, 12.081], [-7.874, 0.627, 12.763], [-4.893, 5.372, 13.39], [-0.079, 4.274, 14.27], [-3.595, 2.004, 14.706], [-5.947, 3.284, 14.772], [-2.624, 5.208, 14.863], [-0.828, 1.471, 14.882], [-6.478, 0.697, 15.166], [-4.71, 4.751, 16.726], [-1.902, 3.36, 16.859], [-7.447, 2.57, 17.129], [-1.9, 0.448, 17.264], [-7.523, 5.47, 17.437], [-4.637, 1.746, 17.372], [-3.23, 2.624, 19.538], [-0.479, 4.447, 19.697], [-6.037, 0.67, 19.647], [-3.356, 5.5, 19.575], [-0.493, 1.495, 19.527], [-5.94, 3.676, 19.32], [-1.919, 0.679, 21.92], [-7.503, 2.514, 22.01], [-4.742, 4.432, 21.96], [-2.008, 3.622, 22.029], [-7.371, 5.567, 22.125], [-4.782, 1.439, 22.242]]}, "structure_relaxed_in_r2scan": {"lattice_angstrom": [[0.0, 5.901, 0.0], [-8.311, 0.0, 0.0], [-2.221, -0.123, 38.901]], "species": ["Ag", "Ag", "Sc", "Sc", "Sc", "Ag", "Ag", "As", "Ag", "As", "Sc", "Sc", "Ag", "Sc", "Sc", "In", "As", "As", "As", "Al", "As", "Al", "As", "As", "In", "In", "Al", "As", "Al", "As", "As", "As", "In", "In", "Al", "As", "Al", "As", "As", "As", "In", "In", "Al", "As", "Al", "As", "As", "As", "In", "In", "Al", "Al", "As", "As", "As", "In", "In", "Sc", "Sc", "As", "Ag", "Sc", "Sc", "As", "As", "Ag", "Ag", "Sc", "Ag", "Sc", "Sc", "Ag", "Ag", "Sc", "Sc", "Sc", "Ag", "Ag", "Ag", "Sc", "Sc", "Sc", "Ag", "Ag", "Ag"], "cartesian_positions_angstrom": [[-3.956, 3.532, -14.673], [-0.974, 5.682, -14.756], [-6.631, 4.718, -14.597], [-1.129, 2.704, -14.436], [-3.791, 0.592, -14.095], [-6.584, 1.83, -14.295], [-2.218, 4.532, -12.556], [-5.856, 5.892, -12.304], [-7.834, 3.717, -12.338], [-2.613, 1.88, -11.98], [-0.161, 0.772, -11.854], [-4.886, 3.286, -11.78], [-2.794, 5.917, -10.18], [-6.092, 5.878, -9.69], [-1.987, 2.988, -9.619], [-7.254, 2.649, -9.785], [-0.229, 4.974, -9.436], [-4.293, 4.111, -9.066], [-2.08, 1.451, -7.368], [-4.07, 5.87, -7.262], [-6.221, 1.387, -7.36], [-0.037, 5.998, -7.181], [-4.156, 4.554, -5.194], [0.0, 4.554, -5.194], [-6.233, 2.951, -5.194], [-2.078, 2.951, -5.194], [-4.156, 0.0, -3.117], [-6.233, 1.348, -3.117], [0.0, 0.0, -3.117], [-2.078, 1.348, -3.117], [-4.156, 4.554, -1.039], [0.0, 4.554, -1.039], [-6.233, 2.951, -1.039], [-2.078, 2.951, -1.039], [-4.156, 0.0, 1.039], [-6.233, 1.348, 1.039], [0.0, 0.0, 1.039], [-2.078, 1.348, 1.039], [-4.156, 4.554, 3.117], [0.0, 4.554, 3.117], [-6.233, 2.951, 3.117], [-2.078, 2.951, 3.117], [-4.156, 0.0, 5.194], [-6.233, 1.348, 5.194], [0.0, 0.0, 5.194], [-2.078, 1.348, 5.194], [-8.312, 4.528, 7.225], [-4.154, 4.53, 7.219], [-2.074, 2.932, 7.339], [-6.232, 2.915, 7.349], [-4.228, 5.919, 9.245], [-8.294, 5.857, 9.312], [-6.274, 1.406, 9.492], [-2.083, 1.365, 9.553], [-4.298, 4.31, 11.089], [-7.921, 4.072, 11.286], [-2.216, 2.839, 12.076], [-2.167, 5.821, 11.947], [-5.778, 2.242, 12.087], [-7.857, 0.565, 12.728], [-4.91, 5.492, 13.253], [-0.087, 4.274, 14.281], [-3.641, 1.929, 14.749], [-5.914, 3.318, 14.707], [-2.618, 5.203, 14.877], [-0.832, 1.513, 14.817], [-6.478, 0.672, 15.13], [-4.734, 4.73, 16.673], [-1.861, 3.345, 16.854], [-7.424, 2.554, 17.062], [-1.882, 0.453, 17.233], [-7.511, 5.473, 17.445], [-4.669, 1.704, 17.376], [-3.224, 2.649, 19.482], [-0.455, 4.44, 19.691], [-6.042, 0.646, 19.628], [-3.324, 5.53, 19.612], [-0.468, 1.468, 19.496], [-5.931, 3.654, 19.275], [-1.931, 0.702, 21.918], [-7.499, 2.522, 22.008], [-4.751, 4.468, 21.945], [-2.044, 3.662, 22.022], [-7.379, 5.573, 22.094], [-4.782, 1.469, 22.23]]}}], "notes_on_the_results": {"notes": ["in cell 1 the two interfaces together are rich in the semiconductor's anions, as the search could choose among a face's endings and add atoms; a real contact with fewer to draw on could have another barrier", "in its cell the two crystals have mixed, so the interface isn't abrupt: the barrier there is that of the mixed layer found, and not of the contact's own crystal and face, and the interface energy includes the heat of that reaction, as far as this thin cell and short search let it go", "the search could add or remove atoms at the chemical potentials given, as if from a reservoir, and the interface energy includes what that gained; had the two crystals been their only source, with pure elements left over or the alloy's proportions shifted, the same cells would give −0.73 J/m², or less if those elements reacted in turn"]}, "run_times": ["structure search with the learned potential PET-MAD, 2 runs (85 to 121 atoms): 387 to 688 s each on 16 vCPUs (AMD EPYC).", "r²SCAN relaxation in our DFT code (85 atoms): 73 s on 16 vCPUs (AMD EPYC).", "r²SCAN single point in our DFT code (85 atoms): 313 s on 16 vCPUs (AMD EPYC)."]}